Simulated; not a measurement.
{"formula": "CaFeOSe", "space_group": "Cmc2_1", "property": "orbital make-up of the electronic states", "method": {"name": "r²SCAN, with Löwdin's projections of the states", "program": "our DFT code", "known_error": "In our tests on 61 crystals, our DFT code and VASP agreed within 0.05 eV on a centre and 1 point on a share nine times in ten, but another choice of orbitals often changes a share by 10 to 60% of itself, and typically moves a centre by 0.1 eV, or by 0.3 for an early metal's d and 0.7 for a metal's p."}, "notes": ["Our DFT code projects the states on free atoms' orbitals, made orthogonal by Löwdin's method, and our own script averages over energy, so counts and shares are approximate.", "A shell's centre is the mean energy of the middle 80% of its filled states, over all its element's atoms, and its marks are the means around their 10% and 90% points. Its count includes its share of the bonds, so a formally empty shell has one too.", "What a shell has below the lowest energy that is counted, as in the 2s bands of N, O and F, is left out, so its count can be short.", "Energies are from the valence-band top, and states are counted down to −12 eV. A shell may have gaps between its marks, so its centre is a mean and needn't be a level. Weight in a distant band can pull a mark far out, and the centre too.", "The shares of the highest filled and the lowest empty state are means over any states that are degenerate with them. Those within 0.3 eV can differ, since a flatter band nearby can outweigh that state.", "The rest of the states lies in shells that aren't named, such as most elements' outer s, or in no orbital, as between the atoms. Most metals' empty p shells aren't projected on, so their neighbours' counts and shares take in part of that weight.", "The empty d shell of Ca is projected on for the shares, and not for the counts.", "The d shell of Ca is wide enough to take in part of the neighbours' states, so its weight in the filled states can be too high.", "These states are calculated without spin–orbit coupling, which would split Se 4p.", "The remaining notes are on the crystal's structure and ground state.", "r²SCAN can choose the wrong magnetic order, or give one to a crystal that really has none.", "r²SCAN puts the magnetic metals Cr, Fe and Co too low in energy beside many of their compounds, so this crystal's energy above the hull may be too high."], "caution": "The crystal's structure or ground state is in some doubt; see the notes after the results.", "values": {"filled_shells": {"Fe 3d": {"electrons_per_atom": 6.3, "centre_eV": -2.94, "lower_mark_eV": -5.7, "upper_mark_eV": -0.3}, "O 2p": {"electrons_per_atom": 5.3, "centre_eV": -4.93, "lower_mark_eV": -6.3, "upper_mark_eV": -2.4}, "Se 4p": {"electrons_per_atom": 5.2, "centre_eV": -3.15, "lower_mark_eV": -4.7, "upper_mark_eV": -1.5}}, "shares_within_0.3_eV_of_the_valence_band_top_percent": {"Fe 3d": 88, "Se 4p": 5, "Ca 3d": 2, "O 2p": 1, "the rest": 3}, "shares_within_0.3_eV_of_the_conduction_band_bottom_percent": {"Fe 3d": 69, "Ca 3d": 12, "O 2p": 6, "Se 4p": 3, "the rest": 10}, "shares_of_the_highest_filled_state_percent": {"Fe 3d": 95, "O 2p": 2, "Se 4p": 1, "the rest": 3}, "shares_of_the_lowest_empty_state_percent": {"Fe 3d": 54, "Ca 3d": 32, "O 2p": 5, "Se 4p": 1, "the rest": 8}}, "structure": {"cell": {"a": 3.907, "b": 13.053, "c": 5.897}, "sites": [["Ca", "4a", 0, 0.168, 0], ["Fe", "4a", 0, 0.4571, 0.1395], ["O", "4a", 0, 0.4253, 0.4539], ["Se", "4a", 0, 0.1532, 0.4969]], "relaxed_in": "r²SCAN", "starting_structure": "a calculated one from the Open Quantum Materials Database"}, "ground_state": {"method": "r²SCAN", "program": "our DFT code", "energy_above_hull_meV_per_atom": 45, "magnetic_order": "antiferromagnetic"}, "notes_on_the_results": {"notes": ["The remaining notes are on the crystal's structure and ground state.", "Without a U, the gap in r²SCAN of a compound with moments on an open d shell can be several times too narrow."]}, "run_times": {"this_property": ["Our DFT code, r²SCAN single point with density of states, 2 runs (8 atoms, 245 k-points, 2,250-point k-mesh for the density of states, spin-polarised): 77 s to 3.0 min each on 16 vCPUs (AMD EPYC).", "Of these, the runs added for the analysis of the shells (methods run: r²SCAN) used 47 vCPU-minutes.", "Of these, the runs added for the analysis of the band edges (methods run: r²SCAN) used 21 vCPU-minutes.", "A calculation may also rest on runs that weren't added for it."]}}